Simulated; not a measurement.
{"formula": "LaAuSb2", "space_group": "P4/nmm", "property": "sound speeds, the Debye temperature, and rough estimates of the thermal conductivity", "method": {"name": "Christoffel's equation for sound, starting from the crystal as relaxed in SCAN", "program": "VASP 6.6.1", "run_in": "SCAN", "by_quantity": ["Debye temperature, longitudinal speed of sound, transverse speed of sound: SCAN, from the elastic constants"], "in_general": "The elastic constants, from strained cells in the ground state's own method, give the speeds and the Debye temperature. Cahill's model gives the conductivity of a glass, and Slack's formula a rough one for the crystal, with no scattering calculated and the anharmonicity guessed from Poisson's ratio. In our test on 51 measured crystals, with r²SCAN's elastic constants, Slack's was typically off by a factor of 2.6, either way. The ground state's own program gives the stresses. Our own scripts fit the elastic constants to them, and apply the published formulas."}, "values": {"longitudinal_sound_speed_of_a_polycrystal_in_km/s": 3.47, "shear_sound_speed_of_a_polycrystal_in_km/s": 1.82, "Debye_mean_of_the_sound_speeds_in_km/s": 2.03, "highest_sound_speed_in_any_direction_in_km/s": 3.64, "lowest_sound_speed_in_any_direction_in_km/s": 1.6, "acoustic_impedance_of_a_polycrystal_in_MRayl": 32.2, "Debye_temperature_from_the_elastic_constants_in_K": 204, "least_lattice_thermal_conductivity_at_300_K_by_Cahill's_model_in_W/(m_K)": 0.44, "lattice_thermal_conductivity_at_300_K_by_Slack's_formula_in_W/(m_K)": null}, "structure": {"origin_choice": 2, "cell": {"a": 4.455, "c": 10.463}, "sites": [["La", "2c", 0.25, 0.25, 0.2505], ["Au", "2a", 0.75, 0.25, 0], ["Sb", "2b", 0.75, 0.25, 0.5], ["Sb", "2c", 0.25, 0.25, 0.8354]], "relaxed_in": "SCAN", "starting_structure": "a measured one from the Crystallography Open Database"}, "notes_on_the_results": {"notes": ["Sound, from the elastic constants by VASP's SCAN: in a polycrystal 3.47 km/s lengthwise and 1.82 in shear, from a bulk modulus of 70.8 GPa, a shear modulus of 30.6 GPa and a density of 9.27 g/cm³. Its acoustic impedance is 32.2 MRayl.", "The three waves' speeds in km/s are 3.59, 2.06 and 1.82 along a; 3.08, 1.82 and 1.82 along c. Over all directions they range from 1.60 to 3.64.", "Debye temperature: 204 K, from a mean speed of 2.03 km/s, which is over the single crystal's directions and weights the slowest waves most.", "Cahill's model gives 0.44 W/(m K) at 300 K for the conductivity that its lattice would have as a glass, which is roughly the least that it could have.", "In SCAN it is a metal, whose electrons carry and scatter heat, so Slack's estimate is left out."]}, "run_times": {"this_calculation": ["The learned potential PET-OMat, finite-difference Hessian to precondition DFT's relaxation, 4 runs (8 atoms): 8 to 10 s each on 4 vCPUs (Intel Xeon), summing to 36 s.", "VASP, SCAN relaxation in a fixed cell for the elastic constants, 4 runs (8 atoms, 1,575 k-points): from 27 min (3 steps) to 3.4 h (10 steps) on 32 vCPUs (Intel Xeon), summing to 6.0 h.", "Together these used 192 vCPU-hours."]}}